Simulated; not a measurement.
{"formula": "MgRh3O6", "space_group": "P2/m", "property": "orbital make-up of the electronic states", "method": {"name": "r²SCAN, with Löwdin's projections of the states", "program": "our DFT code", "known_error": "In our tests on 61 crystals, our DFT code and VASP agreed within 0.05 eV on a centre and 1 point on a share nine times in ten, but another choice of orbitals often changes a share by 10 to 60% of itself, and typically moves a centre by 0.1 eV, or by 0.3 for an early metal's d and 0.7 for a metal's p."}, "notes": ["Our DFT code projects the states on free atoms' orbitals, made orthogonal by Löwdin's method, and our own script averages over energy, so counts and shares are approximate.", "A shell's centre is the mean energy of the middle 80% of its filled states, over all its element's atoms, and its marks are the means around their 10% and 90% points. Its count includes its share of the bonds, so a formally empty shell has one too.", "What a shell has below the lowest energy that is counted, as in the 2s bands of N, O and F, is left out, so its count can be short.", "Energies are from the Fermi level, and states are counted down to −12 eV. A shell may have gaps between its marks, so its centre is a mean and needn't be a level. Weight in a distant band can pull a mark far out, and the centre too.", "Densities of states are of both spins, and are converged to about 5%, except beside narrow peaks and in dips. Those at the Fermi level are averaged over about 0.1 eV, so beside a steep edge they take in its tail.", "The rest of the states lies in shells that aren't named, such as most elements' outer s, or in no orbital, as between the atoms. Most metals' empty p shells aren't projected on, so their neighbours' counts and shares take in part of that weight.", "The remaining notes are on the crystal's structure and ground state.", "Without a U, r²SCAN can turn an insulating oxide or halide with moments into a metal.", "r²SCAN can give a metal moments that are too large, or that the real one lacks, and can choose the wrong order."], "structure": {"cell": {"a": 6.056, "b": 3.074, "c": 6.189, "beta": 109.08}, "sites": [["Mg", "1a", 0, 0, 0], ["Rh", "1e", 0.5, 0.5, 0], ["Rh", "1f", 0, 0.5, 0.5], ["Rh", "1g", 0.5, 0, 0.5], ["O", "2m", 0.1846, 0, 0.4711], ["O", "2m", 0.4154, 0, 0.1674], ["O", "2n", 0.1404, 0.5, 0.8455]], "relaxed_in": "r²SCAN", "starting_structure": "a calculated one from the Alexandria database"}, "values": {"filled_shells": {"Rh 4d": {"electrons_per_atom": 7.2, "centre_eV": -2.8, "lower_mark_eV": -6.9, "upper_mark_eV": -0.5}, "O 2p": {"electrons_per_atom": 4.9, "centre_eV": -4.26, "lower_mark_eV": -7.1, "upper_mark_eV": -1.2}}, "states_at_the_fermi_level_per_eV_per_atom": 0.38, "mean_states_per_eV_per_atom_in_ranges_from_the_fermi_level": {"−1.5 to 0 eV": 0.94, "−0.3 to 0 eV": 0.64, "0 to 0.3 eV": 0.39, "0 to 1.5 eV": 0.2}, "shares_at_the_fermi_level_percent": {"Rh 4d": 62, "O 2p": 34, "the rest": 4}, "states_at_the_fermi_level_per_eV_per_atom_of_its_element": {"Rh 4d": 0.78, "O 2p": 0.21}}, "ground_state": {"method": "r²SCAN", "program": "our DFT code", "energy_above_hull_meV_per_atom": 73, "magnetic_order": "ferrimagnetic"}, "notes_on_the_results": {"notes": ["Within 1.5 eV of the Fermi level the density of states, per eV and atom and averaged over about 0.1 eV, is highest (1.16) at −1.30 eV. It stays above half of that from −1.63 to −0.12 eV, which reaches beyond those 1.5 eV. Unaveraged, it is under 0.002, as in a gap or a very light band, from about +1.23 to +1.68 eV."]}, "run_times": {"this_property": ["Our DFT code, r²SCAN single point with density of states, 2 runs (10 atoms, 2,772-point k-mesh for the density of states, spin-polarised): 59 s (432 k-points) and 1.7 min (1,530 k-points) on 16 vCPUs (AMD EPYC)."]}}